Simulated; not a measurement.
{"what": "Modifying a surface, as before an etch: O replaced by 2 Cl, on bare amorphous HfO₂", "coverage": "6 exchanges in the cell, which is 5.0 per nm²", "series": "The coverage changes, through 1, 3, 6 and 9 in the cell.", "method": "Plane-wave PAW DFT in our DFT code, with a smooth cutoff centred on 570 eV, a Γ-centred 2×2 mesh, a dipole correction, and Gaussian smearing of 0.02 eV, extrapolated to zero. Slabs and gases were relaxed in r²SCAN+rVV10. RPBE, rev-vdW-DF2 and HSE06 are single points on the r²SCAN+rVV10 structures and lattice, and of those only rev-vdW-DF2 has dispersion. The cell keeps the untreated lattice, so a modified layer can be strained. Energies have no zero-point, thermal or spin–orbit terms, and none is a barrier. Each slab's energy had a search for lower electronic states, spin-polarised ones included (a lighter one in HSE06). Each gas is the lowest of a few shapes, in each functional's own lowest spin, which needn't be the measured ground state.", "starting_surface": "Hf₂₈H₆O₅₉, over 119.5 Å². The slab was cut from a glass that the learned potential PET-MAD-S 1.6 quenched from the melt, and that r²SCAN+rVV10 relaxed to zero stress. Its lower part is held, and carries three split water molecules. That potential placed the water, and annealed the slab, and r²SCAN+rVV10 then chose among several forms. This is one patch of 1.2 nm² of one glass, whose sites differ from each other and from other patches'.", "search": "Basin hopping with short anneals, on the learned potentials PET-MAD-XS and PET-MAD-S (1.6), which have no spin, tried 11,394 structures, with the added atoms on the surface, in its bonds and beneath it. From the lowest, 200 more were tried on another learned potential. The lowest structures with other added elements were also tried here, first on a learned potential. The surface's own atoms could move, but none was added or lost beyond the exchange, which fixes only the net composition. A structure didn't count if a molecule had come off, if two like added atoms had bonded, if one lay among the held atoms, or if it stood over 6 Å above the starting top. DFT calculated 18 of them and relaxed 7, with PET-MAD-S choosing the optimiser's steps. The lowest in this cell needn't be the real surface's form, nor one that it can reach.", "known_errors": "This surface's values haven't been checked against measurements. On elemental metals, r²SCAN+rVV10 overbound 14 measured adatoms by a mean 12% of their bonds (0.41 eV), and RPBE erred by 5%. Against nine measured enthalpies of reactions among main-group gases, the bare electronic energies were off by a mean 2% (0.16 eV) in r²SCAN+rVV10, 8% in RPBE, 5% in rev-vdW-DF2 and 2% in HSE06. Against four of tungsten's fluorides, which also lack spin–orbit coupling, r²SCAN+rVV10 overbound by a mean 7% (0.9 eV). Removal energies haven't been checked against measurements, and aren't etch rates. They can jump by several eV between coverages, with how well the hole heals. Of about 1,600 whose remaining atoms another calculation also reached, a fifth were over 10% lower with the rest in its lowest known form. RPBE's removal energies can be far below the others'. In one test each on Si, TiN and HfO₂, relaxing the slabs in RPBE at its own volume raised them by 1, 5 and 19% (up to 0.65 eV), which closed under a fifth of that difference. A second search, twice as hard and from another seed, ended over 0.05 eV a cell above or below the first in 3 of 78 plain overlayers, and in 33 of 76 rebuilt layers. Those 33 differed by a median 3% of the mean reaction energy (0.04 eV), and four by over 10%. On the same structures and one k-point, VASP differed from our DFT code by a mean 0.7% in both 173 reaction energies (0.01 eV) and 100 removal energies (0.03 eV). Lower structures can still have been missed. A rebuilt layer's shift of levels depends on the structure that its search ended in, which all the methods share. In 76 such layers a second search moved it by a mean 22% (0.24 eV) in r²SCAN+rVV10, and by up to 2 eV, with a change of sign. It moved 78 plain overlayers' shifts by a mean 4%, and seven of those by 0.05 to 0.5 eV.", "lowest_structure_in_r²SCAN+rVV10": "Back bonds broken in the cell, besides those of the atoms that were exchanged: 4. Added atoms that lie beneath a neighbour: 1. Atoms other than H, N, O, S and halogens that lie over 1.2 Å from the starting places that they best match: 3 Hf (up to 4.8 Å; 1 lifted by over 1.5 Å, and at most 1.9). New bonds among the surface's own atoms: 4 Hf–O.", "reaction_energies_eV (negative is downhill)": [{"reaction": "O(surface) + 2 HCl(g) → 2 Cl(surface) + H₂O(g)", "mean_from_the_starting_surface": {"r²SCAN+rVV10": -1.45, "RPBE": -0.67, "rev-vdW-DF2": -1.24, "HSE06": -1.15}, "methods_on_its_sign": "they agree", "mean_from_3_to_6_in_the_cell": {"r²SCAN+rVV10": -0.84, "RPBE": -0.01, "rev-vdW-DF2": -0.68, "HSE06": -0.49}}, {"reaction": "O(surface) + Cl₂(g) → 2 Cl(surface) + 1/2 O₂(g)", "mean_from_the_starting_surface": {"r²SCAN+rVV10": -0.89, "RPBE": -0.12, "rev-vdW-DF2": -0.54, "HSE06": -0.5}, "methods_on_its_sign": "they agree"}], "taking_off_an_atom": {"about": "The energy to take one atom of the surface into the gas, alone or with ligands from within 5 Å. PET-MAD-S ranked up to 12 unlike atoms that have enough within that reach, mostly with only their own and the nearest others, and DFT relaxed what the easiest of those left behind. That had no further search, so each value is an upper bound on its reaction's energy in this cell. A lone atom was taken from a modified site. Bonds and moves are net changes, since a like atom can drop into the hole. Only these products were tried.", "from_this_surface": [{"leaves_as": "HfCl₄(g)", "its_unpaired_electrons_in_r²SCAN+rVV10": 0, "energy_eV": {"r²SCAN+rVV10": 1.9, "RPBE": -0.13, "rev-vdW-DF2": 1.56, "HSE06": 0.84}, "methods_on_the_sign": "they disagree, though the two with dispersion agree", "bonds_cut": {"Hf–O": 1, "Hf–Cl": 2}, "its_ligands": "It had 4 of its 4 ligands already.", "atoms_tried": 7, "largest_move_of_the_rest_Å": 0.46}]}, "the_modified_layer": {"about": "All in r²SCAN+rVV10, as means over each group. For the surface's own atoms, two numbers are the values before and after the modification. Bonds are judged by distance. A back bond joins two of the starting surface's atoms, other than H and terminal groups, and counts as broken once it's 25% longer or another atom has gone into it. ICOHP (more negative for a stronger covalent bond, and not a bond energy) and the bond order ICOBI come from our DFT code's own, still provisional projection, and compare only between bonds of the same elements. Bader's charges are left out where their basins are in doubt. Löwdin's depend on the projection, and show only trends.", "added_atoms": [{"atoms": "7 Cl, bonded to 2 Hf", "height_over_those_Å": 1.37, "Bader_charge_e": -0.68, "Löwdin_charge_e": -0.27, "Cl–Hf": {"length_Å": 2.609, "range_Å": [2.46, 2.94], "ICOHP_eV": -3.27, "ICOBI": 0.48}}, {"atoms": "4 Cl, bonded to 1 Hf", "height_over_those_Å": 1.1, "Bader_charge_e": -0.61, "Löwdin_charge_e": -0.26, "Cl–Hf": {"length_Å": 2.33, "ICOHP_eV": -5.94, "ICOBI": 1.05}}, {"atoms": "1 Cl, bonded to 3 Hf, with at least one of those over 0.6 Å above it", "height_over_those_Å": 0.78, "Bader_charge_e": -0.7, "Löwdin_charge_e": -0.27, "Cl–Hf": {"length_Å": 2.743, "range_Å": [2.59, 2.91], "ICOHP_eV": -2.34, "ICOBI": 0.34}}], "lowest_and_highest_added_atom_over_the_starting_top_Å": [-1.73, 3.03], "mean_distance_to_the_nearest_like_added_atom_Å": {"Cl": 3.27}, "the_surface's_atoms": [{"atoms": "3 Hf, bonded to 1 Cl of the added atoms", "rise_Å": -0.16, "Bader_charge_e": [2.69, 2.67], "change_of_Löwdin_charge_e": -0.07, "back_bonds_an_atom": {"before": 6.3, "kept": 5.3, "lost_in_the_exchange": 1.0, "new": {"O": 0.3}}, "kept_back_bonds": {"to": "O", "length_Å": [2.193, 2.126], "ICOHP_eV": [-4.09, -4.58], "ICOBI": [0.512, 0.564]}}, {"atoms": "3 Hf, bonded to 2 Cl of the added atoms", "rise_Å": 0.15, "Bader_charge_e": [2.66, 2.65], "change_of_Löwdin_charge_e": -0.13, "back_bonds_an_atom": {"before": 5.7, "kept": 4.7, "lost_in_the_exchange": 1.0}, "kept_back_bonds": {"to": "O", "length_Å": [2.07, 2.096], "ICOHP_eV": [-5.25, -4.86], "ICOBI": [0.658, 0.594]}}, {"atoms": "1 Hf, bonded to 3 Cl of the added atoms", "rise_Å": -0.04, "Bader_charge_e": [2.65, 2.62], "change_of_Löwdin_charge_e": -0.19, "back_bonds_an_atom": {"before": 5.0, "kept": 2.0, "broken": 1.0, "lost_in_the_exchange": 2.0, "new": {"O": 1.0}}, "kept_back_bonds": {"to": "O", "length_Å": [2.027, 2.024], "ICOHP_eV": [-5.58, -5.77], "ICOBI": [0.709, 0.743]}}, {"atoms": "1 Hf, bonded to 4 Cl of the added atoms", "rise_Å": 0.16, "Bader_charge_e": [2.67, 2.63], "change_of_Löwdin_charge_e": -0.1, "back_bonds_an_atom": {"before": 6.0, "kept": 2.0, "broken": 1.0, "lost_in_the_exchange": 3.0, "new": {"O": 1.0}}, "kept_back_bonds": {"to": "O", "length_Å": [2.166, 1.972], "ICOHP_eV": [-3.87, -6.4], "ICOBI": [0.45, 0.832]}}, {"atoms": "1 lifted Hf, bonded to 5 Cl of the added atoms", "rise_Å": 1.91, "Bader_charge_e": [2.66, 2.47], "change_of_Löwdin_charge_e": -0.42, "back_bonds_an_atom": {"before": 5.0, "kept": 0.0, "broken": 2.0, "lost_in_the_exchange": 3.0, "new": {"O": 1.0}}}], "broken_back_bonds_in_the_cell": 4}, "levels_eV": {"about": "The edges are the highest filled and lowest empty levels on the mesh, from the vacuum over the top face. The whole slab's are often states of its untreated back, so the upper half's take only levels with a third or more of their weight above about the starting slab's middle, and can jump by 1 eV or more as a level crosses that share. They are a thin slab's, which may be surface states, and aren't the bulk's ionisation energy or electron affinity.", "edges": {"r²SCAN+rVV10": {"before": {"whole_slab": [-7.07, -2.8], "upper_half": [-7.07, -2.8]}, "after": {"whole_slab": [-8.31, -4.24], "upper_half": [-8.31, -4.24]}}, "HSE06": {"before": {"whole_slab": [-7.76, -2.43], "upper_half": [-7.76, -2.43]}, "after": {"whole_slab": [-8.9, -3.86], "upper_half": [-8.9, -3.86]}}}, "rise_of_the_vacuum_level_over_the_held_atoms'_potential": {"r²SCAN+rVV10": 1.47, "RPBE": 1.5, "rev-vdW-DF2": 1.35, "HSE06": 1.51}}, "other_structures": {"others_that_r²SCAN+rVV10_relaxed_to_within_0.01_to_0.2_eV_a_cell": 1, "some_with_other_sites_or_bonds (which needn't be the next lowest)": [{"r²SCAN+rVV10_energy_above_this_one_eV_a_cell": 0.19, "added_atoms": "5 Cl bonded to 1 Hf; 5 Cl bonded to 2 Hf; 1 Cl bonded to 2 Hf, with at least one of those over 0.6 Å above it; 1 Cl bonded to 3 Hf, with at least one of those over 0.6 Å above it. Broken bonds of the surface's own: 4. New ones: 2."}, {"r²SCAN+rVV10_energy_above_this_one_eV_a_cell": 3.65, "added_atoms": "7 Cl bonded to 2 Hf; 3 Cl bonded to 1 Hf; 2 Cl bonded to 3 Hf. Broken bonds of the surface's own: 0."}]}, "structure": {"about": "Relaxed in r²SCAN+rVV10, in Cartesian Å, and without its 52 deepest atoms.", "cell": [[11.045, 0.0, 0.0], [-0.301, 10.819, 0.0], [0.0, 0.0, 31.0]], "added": ["Cl 2.29 9.54 16.17", "Cl 10.20 8.26 15.19", "Cl 0.37 0.57 14.11", "Cl 2.22 6.97 13.94", "Cl 2.98 2.80 13.43", "Cl 6.74 0.27 13.29", "Cl 3.26 10.27 13.08", "Cl 6.13 3.89 12.97", "Cl 6.38 7.39 12.85", "Cl 10.43 3.34 12.70", "Cl 9.62 6.83 12.40", "Cl 3.98 5.75 11.41"], "others": ["Hf 1.01 9.28 14.25", "O 0.91 8.85 12.04", "Hf 4.89 1.79 11.95", "O 1.20 5.11 11.51", "Hf 1.80 7.04 11.50", "O 9.68 10.63 11.38", "Hf 6.56 5.74 11.16", "Hf 1.88 3.20 11.16", "Hf 7.97 0.19 11.15", "O 1.61 1.17 11.01", "O 6.51 1.90 10.88", "O 8.04 8.95 10.76", "O 8.27 4.73 10.74", "Hf 10.32 5.01 10.73", "Hf 10.05 8.69 10.70", "O 3.85 2.92 10.69", "Hf 2.28 10.18 10.68", "O 4.41 0.33 10.60", "O 2.87 8.18 10.24", "O 8.88 1.74 10.18", "O 0.25 7.00 10.08", "O 0.03 3.13 10.03", "Hf 10.80 1.07 9.96", "O 0.44 9.88 9.72", "O 5.86 4.40 9.68", "Hf 7.54 3.10 9.53", "O 6.64 10.48 9.53", "O 6.67 6.88 9.50", "O 2.12 4.03 9.15", "Hf 4.04 3.94 8.81", "Hf 7.35 8.69 8.81", "O 9.37 8.09 8.75", "O 10.35 5.08 8.70", "Hf 5.17 0.31 8.66", "O 2.82 10.21 8.58"]}, "run_times": ["r²SCAN+rVV10 relaxation of the starting surface in our DFT code, with other functionals' single points (93 atoms): 1,091 s on 16 vCPUs (AMD EPYC).", "r²SCAN+rVV10 relaxations of a gas in our DFT code, with other functionals' single points, 5 runs (2 to 5 atoms): 93 to 800 s each on 8 vCPUs (AMD EPYC).", "relaxations with the treatment undone, on the learned potential PET-MAD-S (1.6): 170 s on 16 vCPUs (AMD EPYC).", "HSE06 single points in our DFT code, from r²SCAN+rVV10's states (93 atoms): 49 s on one H200.", "basin hopping on the learned potentials PET-MAD-XS and PET-MAD-S (1.6), 2 runs (99 atoms): 1,834 to 1,993 s each on 16 vCPUs (Intel Xeon).", "random changes to structures, with no calculation: 8 s on 4 vCPUs (Intel Xeon).", "relaxations with a learned potential, and not DFT, 2 runs (99 atoms): 4 to 23 s each on one shared H100.", "r²SCAN+rVV10 relaxations of a coverage's candidates in our DFT code, with other functionals' single points (99 atoms): 6,240 s on 16 vCPUs (Intel Xeon).", "r²SCAN+rVV10 relaxations of the surfaces that products leave behind, in our DFT code, with other functionals' single points (94 atoms): 1,299 s on 16 vCPUs (Intel Xeon).", "HSE06 single points in our DFT code, from r²SCAN+rVV10's states (99 atoms): 3,633 s on 32 vCPUs (Intel Xeon)."]}